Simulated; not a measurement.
{"formula": "Ba2GeSb4S10", "space_group": "P4_2/mbc", "property": "a calculation that gave no result", "of": {"calculation": "the electrons' response", "settings": {"functional": "hse06"}}, "method": {"name": "the electrons' response in HSE06, for the crystal as relaxed in r²SCAN+rVV10", "program": "dft"}, "notes": ["The remaining notes are on the crystal's structure and ground state.", "The gap in r²SCAN+rVV10 is typically 20 to 30% too narrow, by our tests."], "structure": {"cell": {"a": 11.393, "c": 13.569}, "sites": [["Ba", "8g", 0.2334, 0.7334, 0.25], ["Ge", "4b", 0, 0, 0.25], ["Sb", "8h", 0.039, 0.845, 0], ["Sb", "8h", 0.1309, 0.4126, 0], ["S", "8h", 0.2306, 0.7437, 0], ["S", "16i", 0.0192, 0.1531, 0.3492], ["S", "16i", 0.021, 0.3185, 0.1335]], "relaxed_in": "r²SCAN+rVV10", "starting_structure": "a measured one from the Crystallography Open Database"}, "ground_state": {"method": "r²SCAN+rVV10", "program": "dft", "energy_above_hull_meV_per_atom": 0, "magnetic_order": "none"}, "notes_on_the_results": {"notes": ["It was stopped before it finished."]}, "run_times": {"this_calculation": ["HSE06 single point (68 atoms, 4 k-points): 2.4 min on 16 vCPUs (Intel Xeon).", "HSE06 DFPT permittivity and Born charges with their ground state, unfinished (68 atoms, 4 k-points): 10 h on 32 vCPUs (Intel Xeon).", "Together these used 321 vCPU-hours."]}}